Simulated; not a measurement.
{"formula": "Sr3Zn2Si3", "space_group": "Cmcm", "property": "relaxed structure and formation energy", "method": {"name": "r²SCAN", "program": "dft", "known_error": "On alloys and other crystals with few anions or none in our tests, it missed measured formation enthalpies by 0.05 eV per atom and volumes by 1.5% on average. Its competing phases and elements may have used any of our builds. Put on one zero, their energies agreed within 0.13 meV per atom in nine of ten, but about one magnetic run in fifty ended in another state."}, "notes": ["A learned potential took the relaxation's first steps, and DFT finished it. No distortion of lower symmetry was looked for, except any that an order of spins or orbitals brings, so the crystal may be unstable against one.", "The hull is built from a list of measured and predicted phases of these elements, in the same method. Most of those were relaxed by a learned potential and then loosely by DFT, which in a few left the potential's cell as it was.", "The states at the Fermi level are averaged over about 0.1 eV.", "A label such as Sr1 counts that element's sites, in the structure's order.", "The formation energy is relative to fcc Sr (ferromagnetic in r²SCAN, unlike the real metal; the moments lower that metal by about 8 meV per Sr atom), hcp Zn and diamond Si.", "Our list of phases has no other structure of this formula, so none was compared."], "values": {"formation_energy_eV_per_atom": -0.446, "energy_above_hull_meV_per_atom": 81, "cohesive_energy_eV_per_atom": 3.24, "band_gap_eV": 0.0, "states_at_fermi_level_per_eV_per_atom": 0.5, "unenhanced_sommerfeld_coefficient_mJ_per_K2_per_mol_of_atoms": 1.19, "density_g_per_cm3": 3.99, "volume_Å3_per_atom": 24.86, "magnetic_order": "none", "dimensions_of_bonding": 3, "is_polar": false, "nearest_neighbours_Å": {"Si–Si": 2.37, "Zn–Si": 2.49, "Sr–Si": 3.12}, "neighbours": {"Sr1": "5 Si (2 at 3.12, 2 at 3.26 and 1 at 3.36 Å), 4 Zn at 3.19 Å and 4 Sr at 3.99 Å", "Sr2": "7 Si at 3.26 to 3.46 Å, 4 Zn (2 at 3.30, 1 at 3.34 and 1 at 3.41 Å) and 2 Sr at 3.99 Å", "Zn": "3 Si (2 at 2.49 and 1 at 2.55 Å) and 6 Sr at 3.19 to 3.41 Å", "Si1": "2 Zn at 2.55 Å (112° apart) and 7 Sr (2 at 3.26, 1 at 3.36 and 4 at 3.41 Å)", "Si2": "1 Si at 2.37 Å, 2 Zn at 2.49 Å and 6 Sr at 3.12 to 3.46 Å"}, "lowest_mixture_of_other_formulas": [{"formula": "SrZnSi", "space_group": "P6_3/mmc", "share_of_atoms": 0.75, "formation_energy_eV_per_atom": -0.519, "structure_is_from": "the Materials Project"}, {"formula": "SrSi", "space_group": "Cmcm", "share_of_atoms": 0.25, "formation_energy_eV_per_atom": -0.547, "structure_is_from": "the Materials Project"}], "energy_above_that_mixture_meV_per_atom": 81}, "structure": {"cell": {"a": 4.329, "b": 11.585, "c": 15.861}, "sites": [["Sr", "4c", 0, 0.0449, 0.25], ["Sr", "8f", 0, 0.3451, 0.0972], ["Zn", "8f", 0, 0.3681, 0.617], ["Si", "4c", 0, 0.7552, 0.25], ["Si", "8f", 0, 0.0702, 0.0543]], "relaxed_in": "r²SCAN", "before_relaxation": {"source": "a calculated one from the Alexandria database", "space_group": "Cmcm", "cell": {"a": 4.373, "b": 11.607, "c": 15.872}, "sites": [["Sr", "4c", 0, 0.0473, 0.25], ["Sr", "8f", 0, 0.3463, 0.0978], ["Zn", "8f", 0, 0.366, 0.6166], ["Si", "4c", 0, 0.7593, 0.25], ["Si", "8f", 0, 0.0714, 0.0535]]}}, "notes_on_the_results": {"notes": ["No moments survive from a start with parallel spins."]}, "run_times": {"relaxation_and_ground_state": ["The learned potential PET-MAD, first guess at the structure, which DFT may not use (16 atoms): 18 s on 4 vCPUs (AMD EPYC).", "r²SCAN single point, 2 runs (16 atoms): 17 s (96 k-points, light settings) and 39 s (24 k-points, spin-polarised) on 4 vCPUs (AMD EPYC).", "r²SCAN single point, 2 runs (16 atoms): 10 s (288 k-points) and 10 s (96 k-points, spin-polarised, light settings) on 16 vCPUs (AMD EPYC).", "r²SCAN relaxation (16 atoms, 120 k-points, 5 steps): 21 s on 16 vCPUs (AMD EPYC).", "r²SCAN single point with band energies (16 atoms, 120 k-points, bands at 130 k-points): 15 s on 16 vCPUs (AMD EPYC).", "Together these used 20 vCPU-minutes."]}}